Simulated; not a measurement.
{"formula": "LaTaO4", "space_group": "Cmc2_1", "property": "point defect", "of": {"defect": "Cl on O's site", "site": ["O", "4a", 0, 0.0865, 0.5801]}, "method": {"name": "r²SCAN supercell at one k-point, searched from several starting structures in PBEsol, corrected for its size, and set against HSE06's band edges, with the energies of the states that are stable or nearly so from a larger supercell of 120 atoms", "program": "VASP 6.6.1, with our DFT code for the band edges and the permittivity, and pydefect 0.10.1 for the correction", "known_error": "Twenty donors' levels were 0.15 eV from measured ones on average, but the seven deeper than 0.1 eV were 0.4 off and the worst 1.4; formation energies were 0.5 eV off for Schottky and Frenkel pairs, nearly all in halides, and a like calculation of neutral oxygen vacancies was 0.8 eV off; those tests had no larger supercell."}, "notes": ["Only the nearest neighbours are listed, so longer bonds may be left out. An element's sites are numbered in the order in which the structure lists them. In such a compound of Ta, HSE06's gap may be too wide as well as too narrow, and the levels' depths err with it. The edges' error also passes into the formation energies of charged states, and of those with a shallow or localised carrier.", "The remaining notes are on the crystal's structure and ground state.", "In a wide-gap oxide of Ti, V, Nb, Ta, Mo or W, the gap in r²SCAN is typically 0 to 15% below the measured edge of absorption, by our tests."], "caution": "Some of these results are doubtful; see the notes after them.", "values": {"host_band_gap_eV": 4.91, "stable_charges": [1, 0], "further_charges_may_be_stable": true, "transition_levels": [{"charges": "+1/0", "above_valence_band_eV": 4.59, "below_conduction_band_eV": 0.32, "kind": "electron localised at the defect"}], "formation_energy_with_fermi_level_at_valence_band_top_eV": {"+1": -2.08, "0": 2.51}, "formation_energy_with_fermi_level_in_mid_gap_eV": 0.38, "growth_for_these_energies": {"favours_the_defect": "most", "chemical_potentials_from_elements_at_0_K_eV": {"Cl": -2.65, "O": -4.41}, "in_equilibrium_with": ["elemental Ta", "solid LaOCl from the Materials Project", "solid La₂Ta₂O₇Cl₂ (structure by analogy)"]}, "unpaired_electrons": {"+1": 0, "0": 1}, "capture_of_a_carrier": {"charge_before": 0, "captures": "hole", "zero_phonon_line_eV": 4.59, "relaxation_energy_eV": 0.76, "mean_phonon_energy_meV": 75, "huang_rhys_factor": 10.1, "classical_barrier_to_nonradiative_capture_eV": 4.81, "emission_peak_if_radiative_eV": 3.83, "emission_width_at_300_K_eV": 0.6}}, "structure": {"cell": {"a": 3.952, "b": 14.707, "c": 5.649}, "sites": [["La", "4a", 0, 0.1712, 0], ["Ta", "4a", 0, 0.4148, 0.0473], ["O", "4a", 0, 0.0865, 0.5801], ["O", "4a", 0, 0.301, 0.2536], ["O", "4a", 0, 0.3367, 0.7804], ["O", "4a", 0, 0.4692, 0.3901]], "relaxed_in": "r²SCAN", "starting_structure": "a measured one from the Crystallography Open Database"}, "ground_state": {"method": "r²SCAN", "program": "our DFT code", "energy_above_hull_meV_per_atom": 0, "magnetic_order": "none"}, "notes_on_the_results": {"notes": ["The perfect crystal gains by a distortion that a defect or a carrier set off in another calculation, so it is probably unstable at 0 K, and these numbers are for the undistorted form.", "Charges from +1 to −1 were calculated, in a supercell of 60 atoms whose images lie 9.5 Å apart. There, at one mean-value k-point, away from Γ, VASP relaxed 23 defect structures with PBEsol, and then, with r²SCAN, the best at each charge that the defect held. A relaxation stops, often at its first step in the second functional, once it is predicted to gain under 4 meV more in the first or 8 meV in the second, and that gain is counted. One that runs out of steps may have up to 50 meV left. The size correction (after Kumagai and Oba) uses a static permittivity of 27 to 67 by axis. Each of three sites of O had its own search through the charges. The numbers here are for the site O1, on which the defect costs least in r²SCAN, to within 0.05 eV, at a charge of 0. Of the four sites that O has, only three were calculated.", "Aligned by the mean electrostatic potential, HSE06's valence-band top lies 0.69 eV below r²SCAN's, and its conduction-band bottom 0.35 eV above r²SCAN's, whose gap is 3.87 eV with the supercell's settings. These values leave out spin–orbit coupling, which narrows the ground state's gap by 0.05 eV. Unless it is said below, a deep level stays put while those edges move, so its depth changes by that edge's shift.", "With r²SCAN, VASP also relaxed the states that are stable or nearly so in a larger supercell, of 120 atoms whose images lie 12.3 Å apart, and corrected them likewise. That changed their energies by −0.05 eV at +1, +0.06 eV at 0 with the electron trapped and −0.03 eV at 0 with the electron trapped in another way. The results include those changes, while the structures, the relaxation that follows a capture and any other state's energy are the first cell's. Counting from the valence-band top, the first cell alone gave (+1/0) at 4.49 eV. A still larger cell might move (+1/0) by up to as much again, either way.", "At the level (+1/0) the electron is localised on a single Ta (one with 1 Cl and 5 O neighbours). Its energy is taken from the orbital that it fills, in the distorted cell with that orbital empty, since r²SCAN would spread it out, and moves with the conduction-band bottom from r²SCAN to HSE06. It isn't known whether the defect can turn negative, since no starting structure put a second electron into the first one's distortion.", "At a charge of +1, it has 2 Ta at 2.46 Å, 4 O at 2.85 to 2.89 Å and 2 La at 3.10 to 3.22 Å, where O had 2 Ta at 1.98 Å, 1 La at 2.68 Å and 4 O at 2.76 to 2.83 Å, and lies 0.9 Å off the site. At a charge of 0 the defect has the localised electron. 59% of its orbital is on one Ta, with 8% on another Ta nearby. The first Ta's 5 bonds to O, of 1.83 to 2.07 Å, lengthen by between 0.00 and 0.10 Å, and its bond to Cl, of 2.47 Å, shortens by 0.03 Å.", "At a charge of 0 the defect can capture a hole from the valence-band top, which frees 4.59 eV. The atoms then move, by 2.2 amu^½ Å in mass-weighted distance, and give 0.76 eV to phonons, so the emission peaks at 3.83 eV. Of that relaxation, 0.33 eV is the correction for the cell's size, mostly for the ions' polarisation beyond it. The motion and its forces are only those within the cell. By the forces that set off that motion, the phonons' mean energy is 75 meV, and so the Huang–Rhys factor is 10. That makes the band 0.56 eV wide at half its height in the cold, and 0.60 eV at 300 K. The two states' parabolas cross 4.8 eV up, which is the classical barrier to capture without light. Any error in HSE06's gap passes into these energies. Stiff modes rule the phonons' mean energy, so the Huang–Rhys factor is a lower bound. The hole is taken from its band's edge, though by this method it first traps itself in this crystal, by 0.67 eV, which would lower the zero-phonon line by as much. In our tests in GaN, this method's emission peaks were 0.15 to 0.9 eV too low.", "At a charge of −1 the extra electrons spread widely from each of the search's usual starting structures that settled in PBEsol, whose conduction band lies too low. So three distorted starting structures were relaxed again at a k-point where that band lies 0.11 eV higher. None gave a settled structure with those electrons localised in the gap. A DX centre isn't ruled out.", "The levels on the other sites are only for information, and are from r²SCAN's energies in the first supercell, counted from HSE06's valence-band top. On O4 it costs 0.01 eV more in mid-gap, and has (+1/0) shallow, about 0.01 eV from the conduction-band bottom by a hydrogen-like model. On O3 it costs 0.17 eV more in mid-gap, and has (+1/0) at 4.42 eV.", "Cl₂ and O₂ are taken as no richer than at 1000 K and 1 bar, and all else is at 0 K. With the Fermi level less than 2.08 eV above the valence-band top its energy is below zero, so it would form until it had pushed the Fermi level back.", "Another form of this crystal is 5 meV per atom lower, so this one may be unstable to a distortion that this supercell can't hold."]}, "run_times": {"this_property": ["Our DFT code, HSE06 single point with band energies (12 atoms, 36 k-points, bands at 6 k-points): 65 s on 16 vCPUs (AMD EPYC).", "Our DFT code, r²SCAN single point with band energies (12 atoms, 135 k-points, bands at 4 k-points): 10 s on 4 vCPUs (AMD EPYC).", "Our DFT code, r²SCAN DFPT Γ-point phonons, permittivity and Born charges with their ground state (12 atoms, 48 k-points, further k-points of its own for the field's response): 23 s on 16 vCPUs (AMD EPYC).", "pydefect, finite-size charge corrections, 35 runs: 2 to 5 s each on 4 vCPUs, summing to 94 s.", "Its runs, timed or not, include those on the perfect crystal, and any on an element, but not those behind its hull of competing phases."]}}